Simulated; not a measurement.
{"formula": "MgFe2O4", "space_group": "Imma", "property": "the optical frequencies, with the atoms that move in each", "method": {"name": "lattice dynamics at Γ, starting from the crystal as relaxed in rev-vdW-DF2", "program": "VASP 6.6.1", "run_in": "rev-vdW-DF2", "as_run": ["VASP calculated the vibrations at Γ from displacements in rev-vdW-DF2, for the relaxed crystal, in its magnetic order."], "in_general": "The harmonic frequencies at the zone centre of the primitive cell are calculated in the ground state's own method and magnetic order, for a metal or an insulator. They leave out the longitudinal shift, anharmonicity and the rest of the zone, so they can't show that a crystal is stable. Against 15 or more crystals' measurements, r²SCAN's and HSE06's highest frequency was typically 2 or 3% off, more if soft. Our DFT code gives the force constants, or VASP the forces on displaced atoms, from which our own scripts take them. The scripts impose the crystal's symmetry and the acoustic sum rule, and find the modes.", "caveats": ["The ground state's runs didn't search the filling of the open d or f shell, so a state of lower energy, perhaps with a gap, may have been missed.", "The real crystal is a cubic spinel that is mostly inverse, with Mg and Fe mixed on the octahedral sites. This is an ordered model of the wholly inverse one, in Imma, whose a and b axes lie at 45° to the cube's."]}, "notes": ["VASP calculated the vibrations at Γ from displacements in rev-vdW-DF2, for the relaxed crystal, in its magnetic order."], "structure": {"cell": {"a": 5.871, "b": 5.969, "c": 8.282}, "sites": [["Mg", "4a", 0, 0, 0], ["Fe", "4c", 0.25, 0.25, 0.25], ["Fe", "4e", 0, 0.25, 0.6218], ["O", "8h", 0, 0.0112, 0.2513], ["O", "8i", 0.2416, 0.25, 0.0146]], "relaxed_in": "rev-vdW-DF2", "starting_structure": "a guess, made by putting its elements into the structure of NiFe2O4 from the Materials Project"}, "values": {"lowest_optical_vibration_at_Γ_in_cm⁻¹": 109, "highest_vibration_at_Γ_without_the_longitudinal_shift_in_cm⁻¹": 617}, "notes_on_the_results": {"notes": ["Optical vibrations at Γ in cm⁻¹, each with the element that has the largest share of its kinetic energy: 109 (91% Fe), 136 (75% Fe), 178 (90% Fe), 179 (55% Mg), 200 (80% Fe), 201 (78% Fe), 202 (76% Fe), 208 (70% Fe), 229 (43% Fe), 252 (52% Mg), 255 (100% O), 261 (64% Fe), 271 (78% O), 293 (100% O), 301 (100% O), 315 (100% O), 334 (100% O), 355 (48% Fe), 355 (55% Fe), 370 (68% O), 388 (53% Mg), 389 (48% Mg), 397 (48% O), 407 (47% Fe), 427 (89% O), 430 (54% Mg), 440 (84% O), 442 (86% O), 460 (70% Mg), 467 (90% O), 480 (82% O), 514 (91% O), 516 (84% O), 524 (84% O), 524 (93% O), 530 (87% O), 535 (92% O), 602 (100% O), 617 (98% O).", "Each element's frequency in cm⁻¹, if one of its atoms moved in every primitive cell, all in step, with the other atoms held, as a root mean square over sites and directions: Mg 349, Fe 263 and O 420. The root mean square of all the frequencies at Γ, with the three acoustic ones as zero, is 371 cm⁻¹."]}, "run_times": {"this_calculation": ["VASP, rev-vdW-DF2 forces in one displaced cell for Γ phonons, 20 runs (14 atoms, 576 k-points, spin-polarised): 11 min to 2.5 h each on 16 vCPUs, summing to 17 h."]}}